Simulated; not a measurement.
{"formula": "Nd3GaO6", "space_group": "Cmc2_1", "property": "shifts of the vibrations at Γ with pressure", "method": {"name": "harmonic modes at Γ, from force constants by perturbation theory in r²SCAN, in cells with 2% less and more volume, with the shape and atoms relaxed", "program": "Our DFT code, with our own scripts for the modes and their slopes", "known_error": "In our tests on 14 insulators without moments, half of 62 measured slopes, all under 10 cm⁻¹ per GPa, were met within 0.4, and nine in ten within 1.1."}, "notes": ["A Grüneisen parameter is −d ln ν/d ln V, and a slope is that times the frequency over the bulk modulus, both at zero pressure and 0 K.", "In our tests, two codes' Grüneisen parameters differed by up to 0.15 for lines above 170 cm⁻¹, and mostly by up to 0.4 for those from 90 to 150, and none under 90 was compared. For a line near 90 cm⁻¹ that pressure softens fast, they were −5.9 and −4.4.", "Polar modes are taken at their transverse frequencies.", "Our tests of these vibrations against measurement had no crystal with a partly filled 4f shell in the core.", "The remaining notes are on the crystal's structure and ground state.", "Nd is calculated as trivalent, with its 4f electrons held in the core, so their moment and levels are left out. Its PAW file is pslibrary's, regenerated with an added f projector that was set by agreement with VASP.", "The gap in r²SCAN is usually too narrow, but the 4f levels that are left out, above all Pr's and Tb's, can really lie inside a wide gap, and make the real one narrower still."], "structure": {"cell": {"a": 9.224, "b": 11.56, "c": 5.605}, "sites": [["Nd", "4a", 0, 0.1041, 0], ["Nd", "8b", 0.1927, 0.3938, 0.0438], ["Ga", "4a", 0, 0.3081, 0.5778], ["O", "4a", 0, 0.285, 0.2524], ["O", "4a", 0, 0.4577, 0.7074], ["O", "8b", 0.1537, 0.2398, 0.7441], ["O", "8b", 0.1594, 0.0131, 0.2738]], "relaxed_in": "r²SCAN", "starting_structure": "a measured one from the Crystallography Open Database"}, "values": {"highest_mode_slope_cm-1_per_GPa": 3.8, "highest_mode_gruneisen_parameter": 0.8, "least_gruneisen_parameter_of_modes_from_50_cm-1": 0.2, "modes": [{"frequency_cm-1": 70, "symmetry": "A2", "allowed_in": "Raman", "gruneisen_parameter": 0.7, "slope_cm-1_per_GPa": 0.4, "kinetic_energy_and_motion": "Nd 80%"}, {"frequency_cm-1": 99, "symmetry": "B1", "allowed_in": "Raman and infrared", "gruneisen_parameter": 1.4, "slope_cm-1_per_GPa": 1.0, "kinetic_energy_and_motion": "Nd 94%"}, {"frequency_cm-1": 108, "symmetry": "B1", "allowed_in": "Raman and infrared", "gruneisen_parameter": 1.5, "slope_cm-1_per_GPa": 1.2, "kinetic_energy_and_motion": "Nd 92%"}, {"frequency_cm-1": 112, "symmetry": "B2", "allowed_in": "Raman and infrared", "gruneisen_parameter": 1.7, "slope_cm-1_per_GPa": 1.4, "kinetic_energy_and_motion": "Nd 93%"}, {"frequency_cm-1": 113, "symmetry": "A1", "allowed_in": "Raman and infrared", "gruneisen_parameter": 1.4, "slope_cm-1_per_GPa": 1.2, "kinetic_energy_and_motion": "Nd 90%"}, {"frequency_cm-1": 116, "symmetry": "A2", "allowed_in": "Raman", "gruneisen_parameter": 1.0, "slope_cm-1_per_GPa": 0.9, "kinetic_energy_and_motion": "Nd 95%"}, {"frequency_cm-1": 125, "symmetry": "A1", "allowed_in": "Raman and infrared", "gruneisen_parameter": 0.2, "slope_cm-1_per_GPa": 0.2, "kinetic_energy_and_motion": "Nd 53%, Ga 38%"}, {"frequency_cm-1": 131, "symmetry": "A1", "allowed_in": "Raman and infrared", "gruneisen_parameter": 1.1, "slope_cm-1_per_GPa": 1.1, "kinetic_energy_and_motion": "Nd 96%"}, {"frequency_cm-1": 134, "symmetry": "B2", "allowed_in": "Raman and infrared", "gruneisen_parameter": 1.4, "slope_cm-1_per_GPa": 1.4, "kinetic_energy_and_motion": "Nd 93%"}, {"frequency_cm-1": 136, "symmetry": "A2", "allowed_in": "Raman", "gruneisen_parameter": 1.4, "slope_cm-1_per_GPa": 1.4, "kinetic_energy_and_motion": "Nd 88%"}, {"frequency_cm-1": 145, "symmetry": "A2", "allowed_in": "Raman", "gruneisen_parameter": 1.6, "slope_cm-1_per_GPa": 1.7, "kinetic_energy_and_motion": "Nd 69%, Ga 21%"}, {"frequency_cm-1": 154, "symmetry": "B1", "allowed_in": "Raman and infrared", "gruneisen_parameter": 2.0, "slope_cm-1_per_GPa": 2.3, "kinetic_energy_and_motion": "Ga 41%, Nd 36%, O 23%; shifts GaO₄ groups"}, {"frequency_cm-1": 160, "symmetry": "B2", "allowed_in": "Raman and infrared", "gruneisen_parameter": 0.8, "slope_cm-1_per_GPa": 1.0, "kinetic_energy_and_motion": "Nd 45%, Ga 40%"}, {"frequency_cm-1": 170, "symmetry": "A1", "allowed_in": "Raman and infrared", "gruneisen_parameter": 3.13, "slope_cm-1_per_GPa": 3.9, "kinetic_energy_and_motion": "O 53%, Ga 27%, Nd 20%; shifts GaO₄ groups"}, {"frequency_cm-1": 171, "symmetry": "A2", "allowed_in": "Raman", "gruneisen_parameter": 2.05, "slope_cm-1_per_GPa": 2.6, "kinetic_energy_and_motion": "Nd 48%, Ga 32%, O 20%"}, {"frequency_cm-1": 178, "symmetry": "B2", "allowed_in": "Raman and infrared", "gruneisen_parameter": 2.18, "slope_cm-1_per_GPa": 2.8, "kinetic_energy_and_motion": "Ga 50%, Nd 32%, O 19%; shifts GaO₄ groups"}, {"frequency_cm-1": 189, "symmetry": "B2", "allowed_in": "Raman and infrared", "gruneisen_parameter": 1.15, "slope_cm-1_per_GPa": 1.6, "kinetic_energy_and_motion": "Nd 91%"}, {"frequency_cm-1": 190, "symmetry": "A1", "allowed_in": "Raman and infrared", "gruneisen_parameter": 1.55, "slope_cm-1_per_GPa": 2.2, "kinetic_energy_and_motion": "Nd 52%, Ga 29%, O 19%"}, {"frequency_cm-1": 216, "symmetry": "B1", "allowed_in": "Raman and infrared", "gruneisen_parameter": 1.62, "slope_cm-1_per_GPa": 2.6, "kinetic_energy_and_motion": "Nd 68%, O 23%"}, {"frequency_cm-1": 224, "symmetry": "A2", "allowed_in": "Raman", "gruneisen_parameter": 2.1, "slope_cm-1_per_GPa": 3.5, "kinetic_energy_and_motion": "O 95%; turns GaO₄ groups"}, {"frequency_cm-1": 226, "symmetry": "A1", "allowed_in": "Raman and infrared", "gruneisen_parameter": 1.43, "slope_cm-1_per_GPa": 2.4, "kinetic_energy_and_motion": "Nd 65%, O 26%"}, {"frequency_cm-1": 233, "symmetry": "B1", "allowed_in": "Raman and infrared", "gruneisen_parameter": 2.16, "slope_cm-1_per_GPa": 3.7, "kinetic_energy_and_motion": "O 80%, Nd 20%; turns GaO₄ groups"}, {"frequency_cm-1": 233, "symmetry": "B2", "allowed_in": "Raman and infrared", "gruneisen_parameter": 1.52, "slope_cm-1_per_GPa": 2.6, "kinetic_energy_and_motion": "Nd 55%, Ga 25%, O 20%"}, {"frequency_cm-1": 237, "symmetry": "A1", "allowed_in": "Raman and infrared", "gruneisen_parameter": 1.85, "slope_cm-1_per_GPa": 3.2, "kinetic_energy_and_motion": "O 49%, Nd 31%, Ga 20%"}, {"frequency_cm-1": 274, "symmetry": "A2", "allowed_in": "Raman", "gruneisen_parameter": 1.78, "slope_cm-1_per_GPa": 3.6, "kinetic_energy_and_motion": "O 89%; turns GaO₄ groups"}, {"frequency_cm-1": 299, "symmetry": "B1", "allowed_in": "Raman and infrared", "gruneisen_parameter": 1.23, "slope_cm-1_per_GPa": 2.7, "kinetic_energy_and_motion": "O 86%; stretches Nd–O"}, {"frequency_cm-1": 300, "symmetry": "A1", "allowed_in": "Raman and infrared", "gruneisen_parameter": 1.55, "slope_cm-1_per_GPa": 3.4, "kinetic_energy_and_motion": "O 88%; stretches Nd–O"}, {"frequency_cm-1": 307, "symmetry": "B2", "allowed_in": "Raman and infrared", "gruneisen_parameter": 1.07, "slope_cm-1_per_GPa": 2.4, "kinetic_energy_and_motion": "O 81%; bends GaO₄ groups"}, {"frequency_cm-1": 312, "symmetry": "B2", "allowed_in": "Raman and infrared", "gruneisen_parameter": 2.07, "slope_cm-1_per_GPa": 4.7, "kinetic_energy_and_motion": "O 97%; turns GaO₄ groups"}, {"frequency_cm-1": 319, "symmetry": "B1", "allowed_in": "Raman and infrared", "gruneisen_parameter": 1.51, "slope_cm-1_per_GPa": 3.5, "kinetic_energy_and_motion": "O 90%; stretches Nd–O"}, {"frequency_cm-1": 326, "symmetry": "B2", "allowed_in": "Raman and infrared", "gruneisen_parameter": 1.49, "slope_cm-1_per_GPa": 3.6, "kinetic_energy_and_motion": "O 93%; bends GaO₄ groups"}, {"frequency_cm-1": 330, "symmetry": "A1", "allowed_in": "Raman and infrared", "gruneisen_parameter": 1.38, "slope_cm-1_per_GPa": 3.3, "kinetic_energy_and_motion": "O 88%; bends GaO₄ groups"}, {"frequency_cm-1": 333, "symmetry": "B1", "allowed_in": "Raman and infrared", "gruneisen_parameter": 1.36, "slope_cm-1_per_GPa": 3.3, "kinetic_energy_and_motion": "O 97%; stretches Nd–O"}, {"frequency_cm-1": 333, "symmetry": "A1", "allowed_in": "Raman and infrared", "gruneisen_parameter": 1.48, "slope_cm-1_per_GPa": 3.6, "kinetic_energy_and_motion": "O 94%; stretches Nd–O"}, {"frequency_cm-1": 335, "symmetry": "A2", "allowed_in": "Raman", "gruneisen_parameter": 1.46, "slope_cm-1_per_GPa": 3.6, "kinetic_energy_and_motion": "O 95%; bends GaO₄ groups"}, {"frequency_cm-1": 340, "symmetry": "B1", "allowed_in": "Raman and infrared", "gruneisen_parameter": 1.89, "slope_cm-1_per_GPa": 4.7, "kinetic_energy_and_motion": "O 96%; stretches Nd–O"}, {"frequency_cm-1": 354, "symmetry": "A2", "allowed_in": "Raman", "gruneisen_parameter": 1.86, "slope_cm-1_per_GPa": 4.8, "kinetic_energy_and_motion": "O 94%; stretches Nd–O"}, {"frequency_cm-1": 369, "symmetry": "A2", "allowed_in": "Raman", "gruneisen_parameter": 1.84, "slope_cm-1_per_GPa": 5.0, "kinetic_energy_and_motion": "O 96%; stretches Nd–O"}, {"frequency_cm-1": 386, "symmetry": "A1", "allowed_in": "Raman and infrared", "gruneisen_parameter": 1.63, "slope_cm-1_per_GPa": 4.6, "kinetic_energy_and_motion": "O 87%; bends GaO₄ groups"}, {"frequency_cm-1": 390, "symmetry": "A1", "allowed_in": "Raman and infrared", "gruneisen_parameter": 1.4, "slope_cm-1_per_GPa": 4.0, "kinetic_energy_and_motion": "O 93%; stretches Nd–O"}, {"frequency_cm-1": 402, "symmetry": "B1", "allowed_in": "Raman and infrared", "gruneisen_parameter": 1.63, "slope_cm-1_per_GPa": 4.8, "kinetic_energy_and_motion": "O 98%; stretches Nd–O"}, {"frequency_cm-1": 405, "symmetry": "B2", "allowed_in": "Raman and infrared", "gruneisen_parameter": 1.34, "slope_cm-1_per_GPa": 4.0, "kinetic_energy_and_motion": "O 89%; stretches Nd–O"}, {"frequency_cm-1": 407, "symmetry": "A2", "allowed_in": "Raman", "gruneisen_parameter": 0.88, "slope_cm-1_per_GPa": 2.6, "kinetic_energy_and_motion": "O 97%; stretches Nd–O"}, {"frequency_cm-1": 428, "symmetry": "B2", "allowed_in": "Raman and infrared", "gruneisen_parameter": 1.55, "slope_cm-1_per_GPa": 4.9, "kinetic_energy_and_motion": "O 94%; stretches Nd–O"}, {"frequency_cm-1": 473, "symmetry": "B1", "allowed_in": "Raman and infrared", "gruneisen_parameter": 1.32, "slope_cm-1_per_GPa": 4.6, "kinetic_energy_and_motion": "O 90%; stretches Nd–O"}, {"frequency_cm-1": 501, "symmetry": "B2", "allowed_in": "Raman and infrared", "gruneisen_parameter": 1.0, "slope_cm-1_per_GPa": 3.7, "kinetic_energy_and_motion": "O 96%; stretches Nd–O"}, {"frequency_cm-1": 532, "symmetry": "A1", "allowed_in": "Raman and infrared", "gruneisen_parameter": 1.01, "slope_cm-1_per_GPa": 3.9, "kinetic_energy_and_motion": "O 95%; stretches Nd–O"}, {"frequency_cm-1": 533, "symmetry": "A2", "allowed_in": "Raman", "gruneisen_parameter": 1.12, "slope_cm-1_per_GPa": 4.4, "kinetic_energy_and_motion": "O 95%; stretches Nd–O"}, {"frequency_cm-1": 545, "symmetry": "B2", "allowed_in": "Raman and infrared", "gruneisen_parameter": 0.76, "slope_cm-1_per_GPa": 3.0, "kinetic_energy_and_motion": "O 89%; stretches Ga–O antisymmetrically"}, {"frequency_cm-1": 553, "symmetry": "B2", "allowed_in": "Raman and infrared", "gruneisen_parameter": 1.27, "slope_cm-1_per_GPa": 5.2, "kinetic_energy_and_motion": "O 92%; stretches Nd–O"}, {"frequency_cm-1": 553, "symmetry": "A1", "allowed_in": "Raman and infrared", "gruneisen_parameter": 0.84, "slope_cm-1_per_GPa": 3.4, "kinetic_energy_and_motion": "O 87%; stretches Ga–O antisymmetrically"}, {"frequency_cm-1": 568, "symmetry": "B1", "allowed_in": "Raman and infrared", "gruneisen_parameter": 1.03, "slope_cm-1_per_GPa": 4.3, "kinetic_energy_and_motion": "O 94%; stretches Ga–O antisymmetrically"}, {"frequency_cm-1": 587, "symmetry": "A2", "allowed_in": "Raman", "gruneisen_parameter": 0.93, "slope_cm-1_per_GPa": 4.0, "kinetic_energy_and_motion": "O 90%; stretches Ga–O antisymmetrically"}, {"frequency_cm-1": 595, "symmetry": "A1", "allowed_in": "Raman and infrared", "gruneisen_parameter": 1.46, "slope_cm-1_per_GPa": 6.4, "kinetic_energy_and_motion": "O 86%; stretches Ga–O antisymmetrically"}, {"frequency_cm-1": 617, "symmetry": "B2", "allowed_in": "Raman and infrared", "gruneisen_parameter": 1.28, "slope_cm-1_per_GPa": 5.8, "kinetic_energy_and_motion": "O 95%; stretches Ga–O"}, {"frequency_cm-1": 631, "symmetry": "A1", "allowed_in": "Raman and infrared", "gruneisen_parameter": 0.82, "slope_cm-1_per_GPa": 3.8, "kinetic_energy_and_motion": "O 99%; stretches Ga–O symmetrically"}, {"frequency_cm-1": 652, "symmetry": "B2", "allowed_in": "Raman and infrared", "gruneisen_parameter": 0.8, "slope_cm-1_per_GPa": 3.8, "kinetic_energy_and_motion": "O 96%; stretches Ga–O"}], "bulk_modulus_GPa": 136, "percent_change_of_axes_for_1_percent_of_volume": {"a": 0.36, "b": 0.38, "c": 0.25}}, "ground_state": {"method": "r²SCAN", "program": "our DFT code", "energy_above_hull_meV_per_atom": 0, "magnetic_order_without_4f_moments": "none"}, "notes_on_the_results": {"notes": ["A separate calculation of its harmonic spectrum, by frozen waves, found no imaginary mode at its own wavevectors."]}, "run_times": {"this_property": ["Our DFT code, r²SCAN relaxation in a fixed cell, 6 runs (20 atoms, 120 k-points): from 21 s (2 steps) to 36 s (5 steps) on 16 vCPUs (AMD EPYC), summing to 2.9 min.", "Our DFT code, r²SCAN DFPT Γ-point phonons with their ground state, 3 runs (20 atoms, 36 k-points): 7.3 to 10 min each on 16 vCPUs (Intel Xeon), summing to 25 min.", "Together these used 7.5 vCPU-hours."]}}